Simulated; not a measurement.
{"formula": "Sc2TaCo9", "space_group": "R-3m", "property": "orbital make-up of the electronic states", "method": {"name": "r²SCAN, with Löwdin's projections of the states", "program": "our DFT code", "known_error": "In our tests on 61 crystals, our DFT code and VASP agreed within 0.05 eV on a centre and 1 point on a share nine times in ten, but another choice of orbitals often changes a share by 10 to 60% of itself, and typically moves a centre by 0.1 eV, or by 0.3 for an early metal's d and 0.7 for a metal's p."}, "notes": ["Our DFT code projects the states on free atoms' orbitals, made orthogonal by Löwdin's method, and our own script averages over energy, so counts and shares are approximate.", "A shell's centre is the mean energy of the middle 80% of its filled states, over all its element's atoms, and its marks are the means around their 10% and 90% points. Its count includes its share of the bonds, so a formally empty shell has one too.", "Energies are from the Fermi level, and states are counted down to −12 eV, or −17 for Sc 3d and Ta 5d. A shell may have gaps between its marks, so its centre is a mean and needn't be a level. Weight in a distant band can pull a mark far out, and the centre too.", "Densities of states are of both spins, and are converged to about 5%, except beside narrow peaks and in dips. Those at the Fermi level are averaged over about 0.1 eV, so beside a steep edge they take in its tail.", "The rest of the states lies in shells that aren't named, such as most elements' outer s, or in no orbital, as between the atoms. Most metals' empty p shells aren't projected on, so their neighbours' counts and shares take in part of that weight.", "The d shell of Sc is wide enough to take in part of the neighbours' states, so its weight in the filled states and at the Fermi level can be too high.", "These states are calculated without spin–orbit coupling, which would split Ta 5d.", "The remaining notes are on the crystal's structure and ground state.", "r²SCAN puts the magnetic metals Cr, Fe and Co too low in energy beside many of their compounds, so one that has been made can seem unstable, most of all where that element is among its competing phases.", "r²SCAN can give a metal moments that are too large, or that the real one lacks, and can choose the wrong order."], "structure": {"cell": {"a": 4.748, "c": 23.711}, "sites": [["Sc", "6c", 0, 0, 0.1407], ["Ta", "3a", 0, 0, 0], ["Co", "3b", 0, 0, 0.5], ["Co", "6c", 0, 0, 0.3337], ["Co", "18h", 0.166, 0.834, 0.2512]], "relaxed_in": "r²SCAN", "starting_structure": "a calculated one from the Alexandria database"}, "values": {"filled_shells": {"Sc 3d": {"electrons_per_atom": 2.0, "centre_eV": -2.35, "lower_mark_eV": -4.7, "upper_mark_eV": -0.6}, "Ta 5d": {"electrons_per_atom": 4.0, "centre_eV": -2.7, "lower_mark_eV": -5.1, "upper_mark_eV": -0.4}, "Co 3d": {"electrons_per_atom": 7.8, "centre_eV": -2.76, "lower_mark_eV": -4.6, "upper_mark_eV": -0.9}}, "states_at_the_fermi_level_per_eV_per_atom": 1.1, "mean_states_per_eV_per_atom_in_ranges_from_the_fermi_level": {"−1.5 to 0 eV": 0.88, "−0.3 to 0 eV": 1.05, "0 to 0.3 eV": 1.09, "0 to 1.5 eV": 1.09}, "shares_at_the_fermi_level_percent": {"Co 3d": 76, "Ta 5d": 8, "Sc 3d": 7, "the rest": 9}, "states_at_the_fermi_level_per_eV_per_atom_of_its_element": {"Sc 3d": 0.44, "Ta 5d": 1.11, "Co 3d": 1.12}}, "ground_state": {"method": "r²SCAN", "program": "our DFT code", "energy_above_hull_meV_per_atom": 87, "magnetic_order": "ferromagnetic"}, "notes_on_the_results": {"notes": ["Within 1.5 eV of the Fermi level the density of states, per eV and atom and averaged over about 0.1 eV, is highest (1.42) at the lower end of that range. Within 1.5 eV of the Fermi level it is lowest (0.60) at −0.60 eV."]}, "run_times": {"this_property": ["Our DFT code, r²SCAN single point with density of states (12 atoms, 9×9×9 k-mesh, 16×16×16 k-mesh for the density of states, spin-polarised): 2.8 min on 16 vCPUs (Intel Xeon)."]}}